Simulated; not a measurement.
{"formula": "CaMg5Se6", "space_group": "C2/m", "property": "Seebeck coefficient against doping and temperature", "of": {"carriers": "holes"}, "method": {"name": "Boltzmann equation at a constant relaxation time, on HSE06's bands with spin–orbit coupling, as our own script fitted them to its levels and r²SCAN's", "program": "The DFT code and BoltzTraP2 26.3.1", "known_error": "In our only tests with gaps over 1 eV in r²SCAN, on three oxides and TiCoSb, whose gaps reach 2.2 eV, it fell short of all 14 measured coefficients, typically by a third."}, "notes": ["BoltzTraP2 interpolated the bands from 360 k-points that symmetry leaves distinct, and misses further points near the edges by about 2 meV.", "Each mass is that of one parabolic band with as many holes and the same conductivity or Seebeck coefficient.", "The values without an axis are for grains of all orientations side by side. In so low a symmetry the axes are the conductivity's principal ones, which are found anew at each doping and temperature.", "While one sign of carrier conducts, the coefficient depends on how the relaxation time changes with energy, and not on its length. The second set of values has scattering in proportion to the density of states, which in doped crystals missed measurements by more, nearly always falling short, and sometimes had the wrong sign.", "The highest power factor is sought among the dopings of 10¹⁷ to 10²¹ per cm³ that give the coefficient the carriers' own sign, and leave the Fermi level within 0.5 eV of the gap.", "Doping only moves the Fermi level in the static crystal's bands, which is crude at 10²¹ per cm³. Phonon drag and polarons are left out, and whether the crystal can be so doped or so heated isn't calculated.", "The remaining notes are on the crystal's structure and ground state.", "The gap in r²SCAN is typically 20 to 30% too narrow, by our tests."], "structure": {"cell": {"a": 6.803, "b": 11.792, "c": 6.801, "beta": 109.43}, "sites": [["Ca", "2a", 0, 0, 0], ["Mg", "2d", 0, 0.5, 0.5], ["Mg", "4g", 0, 0.3321, 0], ["Mg", "4h", 0, 0.166, 0.5], ["Se", "4i", 0.259, 0, 0.7401], ["Se", "8j", 0.2409, 0.327, 0.7446]], "relaxed_in": "r²SCAN", "starting_structure": "a calculated one from the Alexandria database"}, "values": {"net_doping_per_cm3": [1e+18, 1e+19, 1e+20, 1e+21], "seebeck_coefficient_microvolt_per_K": {"300 K": [532, 337, 158, 48], "600 K": [632, 434, 243, 93], "900 K": [692, 494, 299, 131]}, "seebeck_coefficient_with_scattering_by_density_of_states_microvolt_per_K": {"300 K": [454, 264, 109, 18], "600 K": [563, 366, 180, 41], "900 K": [620, 422, 229, 67]}, "seebeck_coefficient_by_axis_microvolt_per_K": {"best conducting": {"300 K": [521, 327, 154, 49], "600 K": [628, 431, 241, 94], "900 K": [691, 493, 299, 132]}, "second": {"300 K": [540, 344, 161, 47], "600 K": [634, 437, 244, 91], "900 K": [691, 493, 298, 128]}, "third": {"300 K": [538, 341, 158, 49], "600 K": [633, 435, 244, 94], "900 K": [693, 495, 301, 133]}}, "conductivity_over_relaxation_time_1e18_per_ohm_m_s": {"300 K": [0.031, 0.31, 3.0, 26], "600 K": [0.029, 0.29, 2.8, 25], "900 K": [0.027, 0.27, 2.6, 23]}, "conductivity_over_relaxation_time_by_axis_1e18_per_ohm_m_s": {"best conducting": {"300 K": [0.034, 0.33, 3.1, 26], "600 K": [0.03, 0.3, 2.9, 25], "900 K": [0.027, 0.27, 2.7, 24]}, "second": {"300 K": [0.029, 0.29, 3.0, 26], "600 K": [0.029, 0.29, 2.8, 25], "900 K": [0.027, 0.27, 2.6, 23]}, "third": {"300 K": [0.029, 0.29, 2.9, 25], "600 K": [0.028, 0.28, 2.7, 24], "900 K": [0.026, 0.26, 2.5, 22]}}, "fermi_level_below_the_valence_band_top_eV": {"300 K": [-0.09, -0.03, 0.05, 0.24], "600 K": [-0.24, -0.12, 0.01, 0.22], "900 K": [-0.42, -0.24, -0.05, 0.2]}, "conductivity_mass_in_electron_masses": {"300 K": [0.92, 0.92, 0.93, 1.1], "600 K": [0.98, 0.98, 0.99, 1.1], "900 K": [1.1, 1.1, 1.1, 1.2]}, "seebeck_mass_in_electron_masses": {"300 K": [1.4, 1.4, 1.4, 1.6], "600 K": [1.5, 1.5, 1.5, 1.7], "900 K": [1.5, 1.6, 1.6, 1.7]}, "highest_power_factor_over_relaxation_time_1e10_W_per_m_K2_s": {"300 K": 7.7, "600 K": 22, "900 K": 40}, "doping_at_that_power_factor_per_cm3": {"300 K": 2e+20, "600 K": 5e+20, "900 K": 9e+20}, "seebeck_coefficient_at_that_power_factor_microvolt_per_K": {"300 K": 128, "600 K": 127, "900 K": 138}, "gap_of_these_bands_eV": 2.89}, "ground_state": {"method": "r²SCAN", "program": "dft", "energy_above_hull_meV_per_atom": 26, "magnetic_order": "none"}, "notes_on_the_results": {"notes": ["The bands are r²SCAN's, corrected by a fit to HSE06's own levels at 39 k-points. Near the edges the fit misses a point that is left out of it by about 5 meV, on average.", "The bands have a gap of 2.89 eV, against a gap of 2.71 eV in r²SCAN with spin–orbit coupling.", "Within 0.3 eV of their top, the valence bands have maxima at Γ (one valley) and at Γ (one valley, 0.02 eV lower)."]}, "run_times": {"this_property": ["r²SCAN+SOC single point with band energies, 7 runs (12 atoms, 36 k-points): from 12 s (bands at 9 k-points) to 60 s (bands at 81 k-points) on 16 vCPUs (Intel Xeon), summing to 4.4 min.", "Gaussian-process model of a hybrid's correction to the bands, 3 runs: 2 s each on 4 vCPUs (Intel Xeon), summing to 6 s.", "HSE06+SOC single point with band energies, 3 runs (12 atoms, 20 k-points, light settings): from 2.0 min (bands at 9 k-points) to 3.0 min (bands at 12 k-points) on 16 vCPUs (Intel Xeon), summing to 7.6 min.", "BoltzTraP2, band interpolation and Boltzmann transport (12 atoms, 8 bands, 360 irreducible k-points): 6 s on 4 vCPUs (Intel Xeon).", "BoltzTraP2, band interpolation and search for valleys (12 atoms, 8 bands, 360 irreducible k-points): 4 s on 4 vCPUs (Intel Xeon).", "Together these used 3.2 vCPU-hours."]}}